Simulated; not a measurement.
{"formula": "BaIn2Se2S2", "space_group": "Cccm", "property": "Seebeck coefficient against doping and temperature", "of": {"carriers": "holes"}, "method": {"name": "Boltzmann equation at a constant relaxation time, on HSE06's bands with spin–orbit coupling, as our own script fitted them to its levels and r²SCAN's", "program": "The DFT code and BoltzTraP2 26.3.1", "known_error": "In our only tests with gaps over 1 eV in r²SCAN, on three oxides and TiCoSb, whose gaps reach 2.2 eV, it fell short of all 14 measured coefficients, typically by a third. Our checks add no k-points between the lines that a note describes, so a value can occasionally be off by several times what they show, above all where many bands cross near an edge, as in a supercell."}, "notes": ["Each mass is that of one parabolic band with as many holes and the same conductivity or Seebeck coefficient.", "The values without an axis are for grains of all orientations side by side.", "While one sign of carrier conducts, the coefficient depends on how the relaxation time changes with energy, and not on its length. The second set of values has scattering in proportion to the density of states, which in doped crystals missed measurements by more, nearly always falling short, and sometimes had the wrong sign.", "Doping only moves the Fermi level in the static crystal's bands, which is crude at 10²¹ per cm³. Phonon drag and polarons are left out, and whether the crystal can be so doped or so heated isn't calculated.", "The remaining notes are on the crystal's structure and ground state.", "The gap in r²SCAN+rVV10 is typically 20 to 30% too narrow, by our tests."], "structure": {"cell": {"a": 6.68, "b": 11.146, "c": 11.118}, "sites": [["Ba", "4a", 0, 0, 0.25], ["In", "8l", 0.0035, 0.2711, 0], ["Se", "8k", 0.25, 0.25, 0.3236], ["S", "8l", 0.2212, 0.0834, 0]], "relaxed_in": "r²SCAN+rVV10", "starting_structure": "a calculated one, made by putting other elements into a structure from the Materials Project or the Crystallography Open Database and relaxing it with the learned potential PET-OMat"}, "values": {"net_doping_per_cm3": [1e+18, 1e+19, 1e+20, 1e+21], "seebeck_coefficient_microvolt_per_K": {"300 K": [503, 308, 142, 59], "600 K": [624, 427, 241, 102], "900 K": [694, 496, 304, 136]}, "seebeck_coefficient_with_scattering_by_density_of_states_microvolt_per_K": {"300 K": [428, 236, 78, 21], "600 K": [536, 340, 156, 42], "900 K": [604, 407, 216, 65]}, "seebeck_coefficient_by_axis_microvolt_per_K": {"a": {"300 K": [522, 327, 160, 66], "600 K": [648, 451, 263, 115], "900 K": [717, 519, 325, 152]}, "b": {"300 K": [495, 303, 154, 83], "600 K": [659, 463, 282, 135], "900 K": [737, 540, 346, 167]}, "c": {"300 K": [498, 303, 133, 44], "600 K": [605, 408, 220, 79], "900 K": [668, 470, 276, 108]}}, "conductivity_over_relaxation_time_1e18_per_ohm_m_s": {"300 K": [0.029, 0.28, 2.5, 18], "600 K": [0.023, 0.22, 2.1, 17], "900 K": [0.019, 0.19, 1.8, 15]}, "conductivity_over_relaxation_time_by_axis_1e18_per_ohm_m_s": {"a": {"300 K": [0.019, 0.19, 1.8, 17], "600 K": [0.018, 0.18, 1.8, 16], "900 K": [0.017, 0.17, 1.6, 15]}, "b": {"300 K": [0.011, 0.11, 0.91, 11], "600 K": [0.0098, 0.098, 0.96, 11], "900 K": [0.0099, 0.099, 0.99, 10]}, "c": {"300 K": [0.056, 0.55, 4.7, 26], "600 K": [0.04, 0.4, 3.7, 24], "900 K": [0.03, 0.3, 2.8, 20]}}, "fermi_level_below_the_valence_band_top_eV": {"300 K": [-0.08, -0.02, 0.06, 0.22], "600 K": [-0.24, -0.12, 0.01, 0.21], "900 K": [-0.42, -0.24, -0.06, 0.17]}, "conductivity_mass_in_electron_masses": {"300 K": [0.98, 1.0, 1.1, 1.6], "600 K": [1.2, 1.3, 1.3, 1.7], "900 K": [1.5, 1.5, 1.5, 1.9]}, "seebeck_mass_in_electron_masses": {"300 K": [1.1, 1.1, 1.2, 2.0], "600 K": [1.4, 1.4, 1.5, 1.9], "900 K": [1.6, 1.6, 1.6, 1.8]}, "highest_power_factor_over_relaxation_time_1e10_W_per_m_K2_s": {"300 K": 6.3, "600 K": 18, "900 K": 28}, "doping_at_that_power_factor_per_cm3": {"300 K": 8e+20, "600 K": 7e+20, "900 K": 8e+20}, "seebeck_coefficient_at_that_power_factor_microvolt_per_K": {"300 K": 64, "600 K": 120, "900 K": 154}, "with_a_coefficient_of_at_least_100_microvolt_per_K": {"highest_power_factor_over_relaxation_time_1e10_W_per_m_K2_s": {"300 K": 5.2}, "doping_at_that_power_factor_per_cm3": {"300 K": 2e+20}, "seebeck_coefficient_at_that_power_factor_microvolt_per_K": {"300 K": 100}}, "gap_of_these_bands_eV": 2.96}, "ground_state": {"method": "r²SCAN+rVV10", "program": "dft", "energy_above_hull_meV_per_atom": 13, "magnetic_order": "none"}, "notes_on_the_results": {"notes": ["The bands are r²SCAN's, corrected by a fit to HSE06's own levels at 37 k-points. Near the edges the fit misses a point that is left out of it by about 5 meV, on average.", "The bands have a gap of 2.96 eV, against a gap of 2.49 eV in r²SCAN with spin–orbit coupling.", "Within 0.3 eV of their top, the valence bands have maxima at Γ (one valley) and at Γ (one valley, 0.17 eV lower).", "The sums count the calculated bands' states within 1.2 eV of the band edges, with BoltzTraP2's limit on the Fermi function's argument (fd._FD_XMAX) set to 60. For the second set, our script finds the mean squared velocity at each energy in bins of 0.005 meV, on up to eight randomly shifted k-meshes.", "BoltzTraP2 interpolated the bands from 334 k-points that symmetry leaves distinct, and misses further points near the edges by about 1 meV. The crystal's lattice planes lie up to 11.1 Å apart, so each k-point near a band edge was put on a line of 12 across the zone, at right angles to those planes. As a check, the sums were repeated with lines of half as many, and with a Fourier series that is smoother from one line to the next, each time with other random shifts. That changes the given tables of Seebeck coefficients and conductivities by 1% or less, with a coefficient's size taken as at least 86 μV/K and at most 500.", "The highest power factor is sought among the dopings of 10¹⁷ to 10²¹ per cm³ that give the coefficient the carriers' own sign, and leave the Fermi level within 0.5 eV of the gap. At 300 K its coefficient is under 100 μV/K in size, so the carriers' own conduction of heat would leave a poor thermoelectric."]}, "run_times": {"this_property": ["r²SCAN single point, 2 runs (14 atoms): 12 s (24 k-points) and 22 s (108 k-points) on 4 vCPUs (AMD EPYC).", "r²SCAN single point with band energies (14 atoms, 24 k-points, bands at 44 k-points): 10 s on 16 vCPUs (AMD EPYC).", "r²SCAN single point with band energies (14 atoms, 24 k-points, bands at 9 k-points): 21 s on 4 vCPUs (AMD EPYC).", "r²SCAN+SOC single point with band energies, 5 runs (14 atoms, 24 k-points): from 19 s (bands at 5 k-points) to 50 s (bands at 26 k-points) on 16 vCPUs, summing to 2.6 min.", "Gaussian-process model of a hybrid's correction to the bands, 3 runs: 1 to 2 s each on 4 vCPUs (Intel Xeon), summing to 4 s.", "HSE06+SOC single point with band energies, 4 runs (14 atoms, 16 k-points, light settings): from 51 s to 3.0 min (both of those: bands at 9 k-points) on 32 vCPUs, summing to 6.8 min.", "r²SCAN+SOC single point with band energies, 3 runs (14 atoms, 24 k-points, bands at 68 k-points): 46 s to 1.9 min each on 16 vCPUs (Intel Xeon), summing to 3.5 min.", "BoltzTraP2, band interpolation and Boltzmann transport, 3 runs (14 atoms, 13 bands): from 14 s to 16 s (both of those: 334 irreducible k-points) on 4 vCPUs (Intel Xeon), summing to 45 s.", "BoltzTraP2, band interpolation and search for valleys (14 atoms, 13 bands, 136 irreducible k-points): 2 s on 4 vCPUs (Intel Xeon).", "Together these used 5.4 vCPU-hours."]}}